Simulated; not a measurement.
{"formula": "HfMn6Si6", "space_group": "P6/mmm", "property": "magnetic moments under pressure", "method": {"name": "r²SCAN, from cells of slightly less and more volume with the shape and atoms relaxed, at 0 K", "program": "dft", "known_error": "In our tests of r²SCAN on three strongly magnetic metals, the net moment's fall with pressure was within 12% of the measured one in two of them, but three times too small in YFe₂, and in 29 crystals whose d ln m/d ln V was 1 or more, another meta-GGA found no magnetic order in half, and typically differed by a factor of two in the rest."}, "notes": ["r²SCAN can give V, Cr or Mn moments that are too large, or that the real metal lacks, and may then make it far too soft. In one test, on ten metals in which a third or more of the atoms were of those elements and had at least 1 μB, three bulk moduli were 24 to 43% below the measured ones, and the rest within 18%.", "The values leave out spin–orbit coupling.", "The remaining notes are on the crystal's structure and ground state.", "r²SCAN can give a metal moments that are too large, or that the real one lacks, and can choose the wrong order."], "structure": {"cell": {"a": 4.96, "c": 7.856}, "sites": [["Hf", "1a", 0, 0, 0], ["Mn", "6i", 0.5, 0, 0.2492], ["Si", "2c", "1/3", "2/3", 0], ["Si", "2d", "1/3", "2/3", 0.5], ["Si", "2e", 0, 0, 0.3453]], "relaxed_in": "r²SCAN", "starting_structure": "a calculated one, made by putting other elements into a structure from the Materials Project or the Crystallography Open Database and relaxing it with the learned potential PET-OMat"}, "values": {"log_moment_slope_with_log_volume": 1.12, "hydrostatic_bulk_modulus_GPa": 176}, "ground_state": {"method": "r²SCAN", "program": "dft", "energy_above_hull_meV_per_atom": 3, "magnetic_order": "antiferromagnetic"}, "notes_on_the_results": {"notes": ["With 2% less and more volume (steps of 0.02 in ln V), and the shape and atoms relaxed, in the same magnetic order, the pressure changes by +3.69 and −3.36 GPa, which is a bulk modulus of 176 GPa. Each 1% of volume changes a by 0.35% and c by 0.30%.", "The integral of the spin density's size, which is 1.16 μB per atom, changes by −2.23% when squeezed and by +2.24% when stretched, so d ln m/d ln V is 1.12."]}, "run_times": {"this_property": ["r²SCAN relaxation in a fixed cell, 5 runs (26 atoms, 400 k-points, spin-polarised): from 36 s (1 step) to 99 s (3 steps) on 16 vCPUs, summing to 4.7 min."]}}